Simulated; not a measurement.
{"material": "rutile TiO₂ with 1 In for Ti and 1 F for O in 16 formula units, in the lowest arrangement found, stress-free", "wanted": "its energy against competing phases", "series": ["rutile TiO₂ with 1 M for Ti and 1 F for O in 16 formula units, in the lowest arrangement found, stress-free: M changes", "rutile TiO₂ with n times 1 In for Ti and 1 F for O, in the lowest arrangement found, stress-free: the share changes", "rutile TiO₂ with 1 In for Ti in 16 formula units, made neutral, in the lowest arrangement found, stress-free: what makes it neutral changes"], "method": "Plane-wave PAW DFT in VASP 6.6.1 (a patched build, r10), at 0 K and without spin, in a neutral periodic cell, Ti₁₅InO₃₁F. It has a cutoff of 600 eV, mostly the GW potentials, a correction for Pulay stress, and 8 k-points, moved a quarter of a step off Γ. The learned potential PET-MAD relaxed all 8 distinct arrangements of the added and missing atoms. It then searched for distortions from 178 shaken starts, and PBEsol relaxed its lowest 6 minima and went on from the lowest. The arrangements had two searches, of which the second and longer favoured symmetric ones, and replaced the first only if PBEsol put it 3 meV per formula unit lower. Each functional relaxed the atoms and the lattice itself, and went on downhill wherever a vibration at Γ was unstable, alone or with a strain, whose stiffness was taken from the learned potential. So only distortions with this cell's period were tried. Each other phase has its own search and relaxations, in a cell and on a k-mesh of its own. The α-PbO₂-type cell had no test of its vibrations in DFT. HSE06's energies are for the r²SCAN+rVV10 structures, as PBEsol's on a fine k-mesh plus the hybrid's change from it on a coarse one.", "definitions": "A formula unit is that of the undoped host, TiO₂, with its share of any added or missing atoms. Energies have no zero-point or thermal part, and no surfaces. A cell's framework is the bonds of the cations on Ti's sites, up to 1.3 times each one's mean length. The cell counts as its phase while it keeps most of the ideal framework's bonds, gains few others, and keeps roughly its shape, so it may be tilted, distorted, or rebuilt around a dopant. Coordinations are Hoppe's effective ones.", "known_errors": ["Against measurements, where the first method is judged by marks that were set beforehand.", "The enthalpy from undoped rutile to anatase, brookite and α-PbO₂-type TiO₂, in r²SCAN+rVV10, PBEsol, the LDA and HSE06: 3 changes are off by 169%, 287%, 240% and 305% of their mean size (mark 50%); the sign is right in 0, 0, 0 and 0 of 3 (mark 100%). That misses.", "Every method here puts undoped anatase, brookite and α-PbO₂-type TiO₂ below rutile, though all three are measured to lie above it.", "In four cases, finer k-meshes moved these energies by up to 1.5 meV per formula unit (6% of that difference), and HSE06's by up to 4 meV (1% of that one).", "A doped cell is one arrangement, and not an average over them. So the arrangement, and the cell's shape, can decide the sign of a change, and of a trend with the share.", "The learned potential slightly favours polar forms. Of the first 135 cells that were searched again from another seed, two ended lower, by 1 and 4 meV per formula unit. "], "the anatase phase's energy over the rutile one's, in meV per formula unit": {"r²SCAN+rVV10": 22.3, "PBEsol": -39.1, "LDA": -7.4, "HSE06": -71.0, "methods_agree_on_the_sign": "no"}, "the α-PbO₂-type phase's energy over the rutile one's, in meV per formula unit": {"r²SCAN+rVV10": -21.8, "PBEsol": -17.9, "LDA": -24.0, "HSE06": -4.4, "methods_agree_on_the_sign": "yes"}, "changes": {"from": "rutile TiO₂, stress-free", "the anatase phase's energy over the rutile one's, in meV per formula unit": {"r²SCAN+rVV10": 26.6, "PBEsol": 23.7, "LDA": 27.2, "HSE06": 20.3, "methods_agree_on_the_sign": "yes"}, "the α-PbO₂-type phase's energy over the rutile one's, in meV per formula unit": {"r²SCAN+rVV10": 4.8, "PBEsol": 4.5, "LDA": 4.5, "HSE06": 1.8, "methods_agree_on_the_sign": "yes"}}, "each_phase_in_r²SCAN+rVV10": {"rutile": {"space_group": "Cm", "a_b_c_A": [4.608, 4.608, 2.972], "volume_per_formula_unit_A3": 31.56, "mean_bond_A_and_coordination": {"Ti": [1.952, 5.9], "In": [2.099, 6.0]}, "framework's_bonds": {"ideal": 96, "lost": 0, "new": 0}, "largest_shift_from_an_ideal_site_A": 0.22, "HSE06_gap_eV": 3.5}, "anatase": {"space_group": "Pmm2", "a_b_c_A": [3.786, 3.787, 9.692], "volume_per_formula_unit_A3": 34.74, "mean_bond_A_and_coordination": {"Ti": [1.942, 5.9], "In": [2.121, 5.8]}, "framework's_bonds": {"ideal": 96, "lost": 1, "new": 0}, "largest_shift_from_an_ideal_site_A": 0.41, "HSE06_gap_eV": 3.71}, "α-PbO₂-type": {"space_group": "P1", "a_b_c_A": [4.559, 5.529, 4.92], "volume_per_formula_unit_A3": 31.01, "mean_bond_A_and_coordination": {"Ti": [1.939, 5.5], "In": [2.106, 5.8]}, "framework's_bonds": {"ideal": 96, "lost": 0, "new": 0}, "largest_shift_from_an_ideal_site_A": 0.21, "HSE06_gap_eV": 4.25}}, "run_times": ["a search with the learned potential PET-MAD, 3 runs (48 atoms): 215 to 301 s each on 16 vCPUs (AMD EPYC, Intel Xeon).", "a search with the learned potential PET-MAD, 3 runs (48 atoms): 259 to 385 s each on 32 vCPUs (AMD EPYC, Intel Xeon).", "PBEsol relaxation in VASP, 20 runs (48 atoms): 153 to 1,346 s each on 32 vCPUs (AMD EPYC, Intel Xeon).", "PBEsol forces on displaced atoms in VASP, 18 runs (48 atoms): 1,612 to 4,320 s each on 32 vCPUs (AMD EPYC, Intel Xeon).", "r²SCAN+rVV10 relaxation in VASP, 5 runs (48 atoms): 372 to 2,285 s each on 32 vCPUs (AMD EPYC).", "PBEsol permittivity and Born charges by perturbation theory in VASP, 3 runs (48 atoms): 2,230 to 5,896 s each on 32 vCPUs (AMD EPYC).", "r²SCAN+rVV10 forces on displaced atoms in VASP, 11 runs (48 atoms): 1,523 to 2,780 s each on 32 vCPUs (AMD EPYC, Intel Xeon).", "r²SCAN+rVV10 relaxation under constant forces in VASP, 6 runs (48 atoms): 1,739 to 3,592 s each on 32 vCPUs (AMD EPYC, Intel Xeon).", "r²SCAN+rVV10 levels on a fine mesh in VASP (48 atoms): 1,324 s on 32 vCPUs (AMD EPYC).", "PBEsol relaxation under constant forces in VASP, 4 runs (48 atoms): 909 to 1,232 s each on 32 vCPUs (AMD EPYC, Intel Xeon).", "PBEsol levels on a fine mesh in VASP, 4 runs (48 atoms): 875 to 999 s each on 32 vCPUs (AMD EPYC, Intel Xeon).", "LDA relaxation in VASP, 3 runs (48 atoms): 252 to 1,272 s each on 32 vCPUs (AMD EPYC).", "LDA forces on displaced atoms in VASP, 6 runs (48 atoms): 240 to 2,303 s each on 32 vCPUs (AMD EPYC).", "LDA permittivity and Born charges by perturbation theory in VASP (48 atoms): 14,010 s on 32 vCPUs (Intel Xeon).", "LDA relaxation under constant forces in VASP, 3 runs (48 atoms): 917 to 1,283 s each on 32 vCPUs (AMD EPYC, Intel Xeon).", "LDA levels on a fine mesh in VASP (48 atoms): 601 s on 32 vCPUs (Intel Xeon).", "HSE06 single point in VASP, 3 runs (48 atoms): 1,298 to 2,144 s each on 32 vCPUs (AMD EPYC, Intel Xeon).", "dielectric-dependent hybrid single point in VASP (48 atoms): 1,659 s on 32 vCPUs (Intel Xeon)."]}